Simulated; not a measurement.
{"formula": "LiGaO2", "space_group": "Pna2_1", "property": "the elastic constants, and the bulk, shear and Young's moduli", "method": {"name": "small strains, starting from the crystal as relaxed in vdW-DF-cx", "program": "VASP 6.6.1", "run_in": "vdW-DF-cx", "as_run": ["VASP strained the relaxed crystal, in vdW-DF-cx."], "in_general": "The cell is strained slightly along each independent direction, its atoms are relaxed, and the elastic constants are read from the stresses, in the ground state's own method and magnetic order. The moduli are Hill's means for a dense polycrystal at 0 K. They say how a perfect crystal gives at first, and nothing of when it yields or breaks. Our DFT code, VASP or ABINIT gives the forces and stresses, and our own scripts fit the constants to them. Outside our DFT code they also relax the atoms, and they correct VASP's stress for its cutoff."}, "notes": ["VASP strained the relaxed crystal, in vdW-DF-cx."], "structure": {"cell": {"a": 5.421, "b": 6.401, "c": 5.043}, "sites": [["Li", "4a", 0.082, 0.1242, 0], ["Ga", "4a", 0.0819, 0.6261, -0.0043], ["O", "4a", 0.0699, 0.6137, 0.6256], ["O", "4a", 0.0911, 0.137, 0.6057]], "relaxed_in": "vdW-DF-cx", "starting_structure": "a measured one from the Crystallography Open Database"}, "values": {"bulk_modulus_in_GPa": 89, "shear_modulus_in_GPa": 46, "Young's_modulus_in_GPa": 117}, "notes_on_the_results": {"notes": ["Elastic constants in GPa (atoms relaxed under strains of about 1%, x along a and y in the plane of a and b): C₁₁ = 165, C₁₂ = 69.9, C₁₃ = 52.5, C₂₂ = 137, C₂₃ = 52.6, C₃₃ = 152, C₄₄ = 47.9, C₅₅ = 39.8, C₆₆ = 49.0.", "A polycrystal, by Hill's mean: bulk modulus 89.0 GPa, shear modulus 45.5 GPa, Young's modulus 117 GPa, Poisson's ratio 0.28."]}, "run_times": {"this_calculation": ["The learned potential PET-OMat, finite-difference Hessian to precondition DFT's relaxation, 7 runs (16 atoms): 11 to 13 s each on 4 vCPUs (AMD EPYC), summing to 82 s.", "VASP, vdW-DF-cx relaxation in a fixed cell for the elastic constants, 7 runs (16 atoms, 120 k-points): from 96 s (2 steps) to 3.1 min (3 steps) on 32 vCPUs, summing to 18 min.", "Together these used 9.7 vCPU-hours."]}}